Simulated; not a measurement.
{"formula": "BiCuP2Se6", "space_group": "R-3", "property": "refractive index and optical absorption", "method": {"name": "r²SCAN+rVV10 by independent particles, moved to HSE06's gap, without excitons, local fields, phonons or spin–orbit coupling", "program": "dft", "known_error": "In our tests on 54 crystals with direct gaps over 1.2 eV, it missed the refractive index measured below the gap by 3% on average, while Abbe numbers were about a quarter too high, and absorption near the edge was often only half the measured."}, "notes": ["Local fields would lower the index and the absorption most for light polarised perpendicular to its layers. In our tests on four layered semiconductors, that index less the one within the layers was 0.2 to 0.6 too high, so a large birefringence may be half the real one, and a small one many times too small or of the wrong sign. If p, d or f levels of Bi form a band edge, spin–orbit coupling mixes them, which can brighten a weak or forbidden transition, though not one that parity forbids.", "The onsets share the error of HSE06's gap. In our tests on 56 compounds of Tl, Pb or Bi, HSE06 without spin–orbit coupling missed the measured gap by 0.5 eV on average, and was usually too wide.", "The remaining notes are on the crystal's structure and ground state.", "r²SCAN+rVV10 puts Cu's and Ag's filled d levels too high, so such a compound's gap is typically 0.6 to 1.1 eV too narrow, and can close.", "With spin–orbit coupling a gap in r²SCAN+rVV10 is usually too narrow, so it needn't be nearer the real one than the gap without."], "caution": "Some of these results are doubtful; see the notes after them.", "structure": {"cell": {"a": 6.566, "c": 80.957}, "sites": [["Bi", "6c", 0, 0, 0.0454], ["Bi", "6c", 0, 0, 0.2047], ["Cu", "6c", 0, 0, 0.3585], ["Cu", "6c", 0, 0, 0.4423], ["P", "6c", 0, 0, 0.1117], ["P", "6c", 0, 0, 0.1397], ["P", "6c", 0, 0, 0.2769], ["P", "6c", 0, 0, 0.3049], ["Se", "18f", 0.0198, 0.3405, 0.7695], ["Se", "18f", 0.0088, 0.3833, 0.1864], ["Se", "18f", 0.0156, 0.3278, 0.6861], ["Se", "18f", 0.0119, 0.6233, 0.0634]], "relaxed_in": "r²SCAN+rVV10", "starting_structure": "a measured one from the Crystallography Open Database"}, "values": {"refractive_index_at_long_wavelengths": 3.01, "electronic_permittivity": 9.08, "refractive_index_at_589_nm": 3.47, "refractive_index_at_589_nm_by_polarisation": {"across c": 3.68, "along c": 3.02}, "birefringence_at_long_wavelengths": 0.479, "birefringence_at_589_nm": 0.66, "abbe_number": null, "onset_of_direct_absorption_at_1_per_μm_eV": 2.33, "onset_above_band_gap_eV": 0.59, "onset_of_direct_absorption_at_10_per_μm_eV": 2.6, "direct_absorption_at_589_nm_per_μm": 0.14, "efficiency_of_an_ideal_solar_cell_0.5_μm_thick_by_direct_absorption_percent": 12.8}, "ground_state": {"method": "r²SCAN+rVV10", "program": "dft", "energy_above_hull_meV_per_atom": 6, "magnetic_order": "none"}, "notes_on_the_results": {"notes": ["Every transition is moved up by 0.69 eV, which makes the least direct gap 2.01 eV, as in HSE06. The band gap in HSE06 is 1.74 eV, and without phonons nothing is absorbed between the two.", "The transition across r²SCAN+rVV10's least direct gap, at Γ, is weak: its Kane energy 2|p|²/m is 0.35 eV, as a mean over polarisations (0.53 across c and 0.00 along c). That is summed over the 4 transitions within about 0.03 eV of the lowest. The first transition at that point whose mean Kane energy is 1 eV or more lies 0.33 eV higher.", "Direct absorption that is under 1 per μm, but can still matter in a thick piece, begins at the least direct gap of 2.01 eV.", "Up to 9 eV, the mean ε₂, smoothed by 0.1 eV, has a peak of 16 at 3.7 eV.", "Light of 589 nm lies above the direct gap, so the index there is the real part of a complex one, which we haven't tested and which can change fast with the wavelength. The mean index rises by 0.5500 from 656 to 486 nm, for an Abbe number of 4.5, which doesn't count, since the crystal absorbs at or near those wavelengths.", "Sunlight (AM1.5G) offers 21.3 mA/cm² above the band gap of 1.74 eV, of which a film 500 nm thick on a mirror, with no reflection at its front, absorbs 9.8 by direct transitions. With only the radiative loss of a perfect absorber with that gap, a film's efficiency would be 12.8%.", "Spin–orbit coupling, which is left out, narrows the least direct gap by 0.38 eV, and may move the onsets by as much. The absorption at 589 nm could then be much stronger. A solar cell's efficiency could be far from this one.", "The remaining notes are on the crystal's structure and ground state.", "The crystal's relaxation moved far from the starting structure.", "The ground state's band edges weren't searched for again with spin–orbit coupling, so its gap with that may be too wide."]}, "run_times": {"this_property": ["HSE06 single point with band energies (40 atoms, 16 k-points, bands at 2 k-points): 88 s on 32 vCPUs (AMD EPYC).", "r²SCAN+rVV10 single point with independent-particle optics (40 atoms, 25 k-points, 462 bands, k·p interpolation between the k-points): 78 s on 16 vCPUs (AMD EPYC).", "r²SCAN+rVV10 single point with independent-particle optics (40 atoms, 25 k-points, 1 k-point for the optics, 59 empty bands): 58 s on 16 vCPUs (AMD EPYC).", "Together these used 83 vCPU-minutes."]}}